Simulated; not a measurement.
{"formula": "Y2CoRh", "space_group": "Amm2", "property": "electric field gradients and quadrupole couplings", "method": {"name": "r²SCAN", "program": "dft", "known_error": "In our tests on 74 crystals, none a known magnet or with a U, 83 quadrupole couplings lay typically 10% from the measured ones, but small ones can be far off, and in four salts with nearly degenerate d orbitals Fe's Mössbauer splittings were mostly 1.6 to 3 times too large."}, "notes": ["The gradients are for atoms at rest. Vzz is the tensor's principal value of largest size. A coupling is the size of eQVzz/h, for the isotope's tabulated quadrupole moment Q (Stone, IAEA, INDC(NDS)-0833, 2021). A site's number counts its element's sites in the structure's order.", "The gradients are those of the magnetic state, whose order, uneven filling of the orbitals or slight distortion can give a site a gradient or an asymmetry that the structure's symmetry forbids. Where it makes a site's atoms differ, the largest is given. An NQR line leaves out the hyperfine field of that order, which would split it.", "The remaining notes are on the crystal's structure and ground state.", "r²SCAN puts the magnetic metals Cr, Fe and Co too low in energy beside many of their compounds, so one that has been made can seem unstable, most of all where that element is among its competing phases.", "r²SCAN can give a metal moments that are too large, or that the real one lacks, and can choose the wrong order."], "caution": "Some of these results are doubtful; see the notes after them.", "structure": {"cell": {"a": 3.967, "b": 3.913, "c": 10.945}, "sites": [["Y", "2a", 0, 0, 0], ["Y", "2b", 0.5, 0, 0.2851], ["Co", "2a", 0, 0, 0.7086], ["Rh", "2b", 0.5, 0, 0.5647]], "relaxed_in": "r²SCAN", "starting_structure": "a calculated one from the Alexandria database"}, "values": {"sites": {"Y1": {"Vzz_1e21_V_per_m2": -2.62, "asymmetry": 0.11}, "Y2": {"Vzz_1e21_V_per_m2": -0.92, "asymmetry": 0.68}, "Co": {"Vzz_1e21_V_per_m2": -1.5, "asymmetry": 0.67, "Vzz_axis": "along c", "isotope": "59Co", "quadrupole_coupling_size_MHz": 15.3, "highest_NQR_line_MHz": 3.12}, "Rh": {"Vzz_1e21_V_per_m2": -5.46, "asymmetry": 0.88}}}, "ground_state": {"method": "r²SCAN", "program": "dft", "energy_above_hull_meV_per_atom": 108, "magnetic_order": "antiferromagnetic"}, "notes_on_the_results": {"notes": ["By Löwdin's projections, Co's d orbitals hold 7.79 electrons, and dxy + dx²−y² − (dxz + dyz)/2 − dz² is +0.03, with z along the axis of Vzz. These counts move charge from anions to cations, so they compare only between sites with like neighbours, and to about 0.03 electron. A positive imbalance makes Vzz more positive, but uneven p orbitals, which aren't counted, often outweigh it.", "At Y1, Y2 and Rh, a coarser mesh of k-points may change the gradient by up to a quarter, or by 0.04 × 10²¹ V/m² where it is small.", "Where the asymmetry is near 1, Vzz's sign and axis say little.", "The remaining notes are on the crystal's structure and ground state.", "Another structure of this formula, one built by analogy in space group Fm-3m, lies 61 meV per atom below the crystal."]}, "run_times": {"this_property": ["r²SCAN single point with electric field gradients, 2 runs (8 atoms, spin-polarised): 48 s (1,024 k-points) and 2.8 min (2,250 k-points) on 16 vCPUs (Intel Xeon).", "r²SCAN single point (8 atoms, 486 k-points, spin-polarised): 47 s on 16 vCPUs (Intel Xeon).", "Together these used 70 vCPU-minutes."]}}